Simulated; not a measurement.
{"formula": "MgCoCr4O8", "space_group": "I-4m2", "property": "a calculation that gave no result", "of": {"calculation": "magnetocrystalline anisotropy", "settings": {"functional": "r2SCAN", "self-consistent": false}}, "method": {"name": "magnetocrystalline anisotropy, for the crystal as relaxed in r²SCAN+U (U = 2.3 eV on Co and 1 eV on Cr)", "program": "dft"}, "notes": ["The remaining notes are on the crystal's structure and ground state.", "In our tests on oxides, the gap in r²SCAN with a U missed measured ones by 0.5 eV on average, and was about as often too wide as too narrow.", "r²SCAN+U can choose the wrong magnetic order, or give one to a crystal that really has none."], "caution": "The crystal's structure or ground state is in some doubt; see the notes after the results.", "structure": {"cell": {"a": 5.915, "c": 8.311}, "sites": [["Mg", "2a", 0, 0, 0], ["Co", "2c", 0, 0.5, 0.25], ["Cr", "8i", 0.2504, 0, 0.3743], ["O", "8i", 0.2263, 0, 0.6139], ["O", "8i", 0.2734, 0, 0.1347]], "relaxed_in": "r²SCAN+U (U = 2.3 eV on Co and 1 eV on Cr)", "starting_structure": "a calculated one from the Open Quantum Materials Database"}, "ground_state": {"method": "r²SCAN+U", "program": "dft", "energy_above_hull_meV_per_atom": 1, "magnetic_order": "antiferromagnetic"}, "notes_on_the_results": {"notes": ["The anisotropy is not settled, since the spins' response to spin–orbit coupling comes out unstable. An unstable response may be the method's fault, or the calculated collinear order may be no minimum.", "The remaining notes are on the crystal's structure and ground state.", "The crystal's structure is within 0.1 Å of space group F-43m.", "In rougher runs, whose k-points may differ, another magnetic order has nearly the lowest one's energy, and a gap in r²SCAN+U that is about 0.3 eV narrower.", "In its magnetic order, a distortion strains the crystal by up to 0.4% and shifts atoms by up to 0.01 Å, which is averaged out in the structure that is given."]}, "run_times": {"this_calculation": ["r²SCAN single point with force-theorem magnetic anisotropy, stopped by an error, 3 runs (28 atoms, 32 k-points, spin-polarised): 82 s to 2.2 min each on 16 vCPUs (AMD EPYC), summing to 5.0 min."]}}